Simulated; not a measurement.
{"formula": "MnRh5Pd2", "space_group": "I4/mmm", "property": "relaxed structure and formation energy", "method": {"name": "r²SCAN", "program": "dft", "known_error": "On magnetic metals in our tests, it missed measured formation enthalpies by 0.08 eV per atom and volumes by 2% on average. Its competing phases and elements may have used any of our builds. Put on one zero, their energies agreed within 0.13 meV per atom in nine of ten, but about one magnetic run in fifty ended in another state."}, "notes": ["A learned potential took the relaxation's first steps, and DFT finished it. No distortion of lower symmetry was looked for, except any that an order of spins or orbitals brings, so the crystal may be unstable against one.", "The hull is built from a list of measured and predicted phases of these elements, in the same method. Most of those were relaxed by a learned potential and then loosely by DFT, which in a few left the potential's cell as it was.", "In our tests the cohesive energies of 22 transition metals missed by 0.4 eV per atom on average, and a compound carries its elements' errors in proportion.", "The states at the Fermi level are averaged over about 0.1 eV.", "A label such as Rh1 counts that element's sites, in the structure's order.", "Our list of phases has no other structure of this formula, so none was compared.", "A non-collinear magnetic order, of which none was calculated, may be lower.", "r²SCAN can give a metal moments that are too large, or that the real one lacks, and can choose the wrong order."], "values": {"formation_energy_eV_per_atom": -0.069, "energy_above_hull_meV_per_atom": 102, "cohesive_energy_eV_per_atom": 4.9, "band_gap_eV": 0.0, "states_at_fermi_level_per_eV_per_atom": 1.32, "unenhanced_sommerfeld_coefficient_mJ_per_K2_per_mol_of_atoms": 3.12, "density_g_per_cm3": 11.6, "volume_Å3_per_atom": 13.99, "magnetic_order": "antiferromagnetic", "kind_of_order_is_decided_in_this_method": true, "net_moment_μB_per_formula_unit": 0.0, "dimensions_of_bonding": 3, "is_polar": false, "nearest_neighbours_Å": {"Mn–Rh": 2.66, "Rh–Rh": 2.66, "Pd–Pd": 2.7}, "neighbours": {"Mn": "12 Rh (8 at 2.66 and 4 at 2.70 Å) [cuboctahedron]", "Rh1": "8 Rh at 2.66 Å and 4 Mn at 2.70 Å [cuboctahedron]", "Rh2": "2 Mn at 2.66 Å, 6 Rh (2 at 2.66 and 4 at 2.70 Å) and 4 Pd (2 at 2.75 and 2 at 2.76 Å) [cuboctahedron]", "Pd": "4 Pd at 2.70 Å and 8 Rh (4 at 2.75 and 4 at 2.76 Å) [cuboctahedron]"}, "shortest_distances_of_other_pairs_Å": {"Mn–Mn": 3.82, "Mn–Pd": 3.84}, "lowest_mixture_of_other_formulas": [{"formula": "Rh", "share_of_atoms": 0.625}, {"formula": "MnPd2", "space_group": "Pnma", "share_of_atoms": 0.375, "formation_energy_eV_per_atom": -0.454, "structure_is_from": "the Materials Project"}], "energy_above_that_mixture_meV_per_atom": 102}, "structure": {"cell": {"a": 3.82, "c": 15.347}, "sites": [["Mn", "2a", 0, 0, 0], ["Rh", "2b", 0, 0, 0.5], ["Rh", "8g", 0, 0.5, 0.1203], ["Pd", "4e", 0, 0, 0.2505]], "relaxed_in": "r²SCAN", "before_relaxation": {"source": "a calculated one from the Alexandria database", "space_group": "I4/mmm", "cell": {"a": 3.845, "c": 15.444}, "sites": [["Mn", "2a", 0, 0, 0], ["Rh", "2b", 0, 0, 0.5], ["Rh", "8g", 0, 0.5, 0.1192], ["Pd", "4e", 0, 0, 0.2502]]}}, "notes_on_the_results": {"notes": ["The formation energy is relative to antiferromagnetic δ-Mn (lower in r²SCAN than its usual form), fcc Rh and fcc Pd (ferromagnetic in r²SCAN, unlike the real metal; the moments lower that metal by about 10 meV per Pd atom)."]}, "run_times": {"relaxation_and_ground_state": ["The learned potential PET-OMat, first guess at the structure, which DFT may not use (8 atoms): 9 s on 4 vCPUs (AMD EPYC).", "r²SCAN single point, 5 runs (spin-polarised): from 6 s (8 atoms, 72 k-points) to 22 s (8 atoms, 800 k-points) on 4 vCPUs (AMD EPYC), summing to 70 s.", "r²SCAN single point, 4 runs (16 atoms, spin-polarised): from 8 s (200 k-points, light settings) to 26 s (400 k-points) on 16 vCPUs (AMD EPYC), summing to 71 s.", "r²SCAN relaxation, 2 runs (spin-polarised): 10 s (8 atoms, 400 k-points, 5 steps) and 27 s (16 atoms, 200 k-points, 4 steps) on 16 vCPUs (AMD EPYC).", "r²SCAN single point (8 atoms, 400 k-points, spin-polarised, light settings): 31 s on 4 vCPUs (AMD EPYC).", "r²SCAN single point with band energies (16 atoms, 400 k-points, bands at 190 k-points, spin-polarised): 59 s on 16 vCPUs (AMD EPYC).", "Together these used 52 vCPU-minutes."]}}